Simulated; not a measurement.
{"formula": "ZrSiS", "space_group": "P4/nmm", "property": "vacancy", "of": {"defect": "Si vacancy", "charge": 0}, "method": {"name": "r²SCAN supercell, relaxed in a fixed cell", "program": "dft", "known_error": "In 25 pure metals the vacancy's energy was 0.3 eV from the measured one on average and up to 1.1 eV off; no alloy or metallic compound was checked, and of magnetic compounds only two oxides, whose O vacancies were 0.3 and 0.9 eV too high."}, "notes": ["It is in a supercell of 48 atoms that repeats every 10.0 Å.", "In the compound the chemical potential of Si is at most its element's, and wherever it is lower, the vacancy costs less by as much."], "caution": "Some of these results are doubtful; see the notes after them.", "structure": {"origin_choice": 2, "cell": {"a": 3.549, "c": 8.146}, "sites": [["Zr", "2c", 0.25, 0.25, 0.2684], ["Si", "2a", 0.75, 0.25, 0], ["S", "2c", 0.25, 0.25, 0.6228]], "relaxed_in": "r²SCAN", "starting_structure": "a measured one from the Crystallography Open Database"}, "values": {"formation_energy_with_its_atom_put_in_its_element_eV": 1.91, "the_same_with_no_atom_moved_eV": 2.12, "element_as": "Si (space group Fd-3m)", "change_of_net_moment_muB": 0.0}, "ground_state": {"method": "r²SCAN", "program": "dft", "energy_above_hull_meV_per_atom": 0, "magnetic_order": "none"}, "notes_on_the_results": {"notes": ["The energy with no atom moved is rough, since it adds the gain by relaxing as found on the relaxation's coarser k-points.", "Relaxing moves the nearest atoms: 4 Si by 0.03 Å inwards; 4 Zr by 0.04 Å outwards.", "The final run's finer k-points lowered the vacancy's energy by 0.15 eV, which is included. A learned potential (PET-OMat) gave DFT its first guess, and found no other low minimum by pushing the atoms around this vacancy."]}, "run_times": {"this_property": ["The learned potential PET-OMat, relaxations of a supercell with a vacancy (47 atoms, 1 defect position): 19 s on 16 vCPUs (AMD EPYC).", "r²SCAN relaxation in a fixed cell, 2 runs (3×3×3 k-mesh, 4 steps): 16 s (47 atoms) and 16 s (48 atoms) on 16 vCPUs (AMD EPYC).", "r²SCAN single point, 3 runs (47 atoms): from 24 s (3×3×3 k-mesh, spin-polarised) to 34 s (200 k-points) on 16 vCPUs (AMD EPYC), summing to 83 s.", "r²SCAN single point, 3 runs: from 7 s (6 atoms, 216 k-points) to 32 s (47 atoms, 3×3×3 k-mesh) on 4 vCPUs (AMD EPYC), summing to 52 s.", "Together these used 39 vCPU-minutes.", "Its runs, timed or not, include those on the perfect crystal, but not any shared ones behind its element's energy."]}}